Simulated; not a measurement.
{"formula": "BaNi6As2", "space_group": "P4/mmm", "property": "orbital make-up of the electronic states", "method": {"name": "r²SCAN, with Löwdin's projections of the states", "program": "our DFT code", "known_error": "In our tests on 61 crystals, our DFT code and VASP agreed within 0.05 eV on a centre and 1 point on a share nine times in ten, but another choice of orbitals often changes a share by 10 to 60% of itself, and typically moves a centre by 0.1 eV, or by 0.3 for an early metal's d and 0.7 for a metal's p."}, "notes": ["Our DFT code projects the states on free atoms' orbitals, made orthogonal by Löwdin's method, and our own script averages over energy, so counts and shares are approximate.", "A shell's centre is the mean energy of the middle 80% of its filled states, over all its element's atoms, and its marks are the means around their 10% and 90% points. Its count includes its share of the bonds, so a formally empty shell has one too.", "Energies are from the Fermi level, and states are counted down to −12 eV, or −17 for Ba 5p, As 4s and As 4p. A shell may have gaps between its marks, so its centre is a mean and needn't be a level. Weight in a distant band can pull a mark far out, and the centre too.", "Densities of states are of both spins, and are converged to about 5%, except beside narrow peaks and in dips. Those at the Fermi level are averaged over about 0.1 eV, so beside a steep edge they take in its tail.", "The rest of the states lies in shells that aren't named, such as most elements' outer s, or in no orbital, as between the atoms. Most metals' empty p shells aren't projected on, so their neighbours' counts and shares take in part of that weight.", "The empty d shell of Ba is projected on for the shares, and not for the counts.", "The d shell of Ba is wide enough to take in part of the neighbours' states, so its weight at the Fermi level can be too high.", "These states are calculated without spin–orbit coupling, which would split Ba 5p.", "The remaining notes are on the crystal's structure and ground state.", "r²SCAN can give a metal moments that are too large, or that the real one lacks, and can choose the wrong order."], "caution": "The crystal's structure or ground state is in some doubt; see the notes after the results.", "structure": {"cell": {"a": 4.014, "c": 8.825}, "sites": [["Ba", "1a", 0, 0, 0], ["Ni", "1b", 0, 0, 0.5], ["Ni", "1d", 0.5, 0.5, 0.5], ["Ni", "4i", 0, 0.5, 0.3467], ["As", "2h", 0.5, 0.5, 0.2146]], "relaxed_in": "r²SCAN", "starting_structure": "a calculated one from the Alexandria database"}, "values": {"filled_shells": {"Ba 5p": {"electrons_per_atom": 6.0, "centre_eV": -13.9, "lower_mark_eV": -14.4, "upper_mark_eV": -12.9}, "Ni 3d": {"electrons_per_atom": 8.9, "centre_eV": -1.89, "lower_mark_eV": -3.8, "upper_mark_eV": -0.5}, "As 4s": {"electrons_per_atom": 1.7, "centre_eV": -11.61, "lower_mark_eV": -12.9, "upper_mark_eV": -7.0}, "As 4p": {"electrons_per_atom": 4.1, "centre_eV": -3.85, "lower_mark_eV": -5.8, "upper_mark_eV": -1.1}}, "states_at_the_fermi_level_per_eV_per_atom": 0.81, "mean_states_per_eV_per_atom_in_ranges_from_the_fermi_level": {"−1.5 to 0 eV": 1.88, "−0.3 to 0 eV": 1.2, "0 to 0.3 eV": 0.63, "0 to 1.5 eV": 0.53}, "shares_at_the_fermi_level_percent": {"Ni 3d": 79, "As 4p": 10, "Ba 5d": 3, "the rest": 7}, "states_at_the_fermi_level_per_eV_per_atom_of_its_element": {"Ba 5d": 0.25, "Ni 3d": 0.96, "As 4s": 0.016, "As 4p": 0.38}}, "ground_state": {"method": "r²SCAN", "program": "our DFT code", "energy_above_hull_meV_per_atom": 83, "magnetic_order": "ferromagnetic", "kind_of_order_is_decided_in_this_method": false}, "notes_on_the_results": {"notes": ["Within 1.5 eV of the Fermi level the density of states, per eV and atom and averaged over about 0.1 eV, is highest (2.59) at −0.75 eV. It stays above half of that from −1.88 to −0.53 eV, which reaches beyond those 1.5 eV. Within 1.5 eV of the Fermi level it is lowest (0.39) at +1.30 eV.", "The remaining notes are on the crystal's structure and ground state.", "The magnetic order is undecided, since the lowest states are too close to rank with confidence."]}, "run_times": {"this_property": ["Our DFT code, r²SCAN single point with density of states, 2 runs (9 atoms, 324 k-points, 2,048-point k-mesh for the density of states, spin-polarised): 25 to 66 s each on 16 vCPUs.", "Of these, the runs added for the analysis of the shells (methods run: r²SCAN) used 6.7 vCPU-minutes.", "Of these, the runs added for the analysis of the Fermi level (methods run: r²SCAN) used 18 vCPU-minutes.", "A calculation may also rest on runs that weren't added for it."]}}